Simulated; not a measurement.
{"formula": "Ge2MoO6", "space_group": "C2/c", "property": "effective masses", "method": {"name": "r²SCAN+U without spin–orbit coupling or phonons, as the bare bands' conductivity masses, averaged over each edge's carriers at 300 K", "program": "The DFT code and BoltzTraP2 26.3.1"}, "notes": ["A carrier's mass is the harmonic mean over directions.", "The distance to the next band is the least at one k-point, among the states within 0.1 eV of the edge.", "A density-of-states mass is that of one band with both spins which would hold as many carriers.", "The moments are held in their order, which a real crystal may have lost at 300 K. Another order, even of nearly the same energy, can halve or double a heavy mass.", "These masses can depend strongly on the U, and with the same U two codes differed by a quarter in one of our tests. Real carriers in such a crystal may hop as small polarons, which are left out.", "Coordinates of k are in the reciprocal axes of the conventional cell.", "The remaining notes are on the crystal's structure and ground state.", "The gap in r²SCAN+U may be too narrow, but a U on Mo or W can also open a gap in a crystal that is really a metal.", "r²SCAN+U can choose the wrong magnetic order, or give one to a crystal that really has none."], "caution": "Some of these results are doubtful; see the notes after them.", "values": {"electron_mass_mₑ": 4.1, "electron_masses_by_direction_mₑ": {"at 16° from c": 2.6, "along b": 5.0, "at 16° from the normal to the bc plane": 6.8}, "electron_density_of_states_mass_mₑ": 3.7, "effective_density_of_conduction_states_at_300_K_per_cm3": 1.8e+20, "conduction_bottom_at": "zone-boundary point k = (1, 0, 0)", "distance_to_the_next_conduction_band_of_its_spin_eV": 0.09, "distance_to_the_conduction_bottom_of_the_other_spin_eV": 0.99, "hole_mass_mₑ": 4.2, "hole_masses_by_direction_mₑ": {"along c": 1.9, "along b": 6.1, "normal to the bc plane": 32}, "hole_density_of_states_mass_mₑ": 5.4, "effective_density_of_valence_states_at_300_K_per_cm3": 3.1e+20, "valence_top_at": "zone-boundary point k = (0.5, 0.5, 0)", "distance_to_the_next_valence_band_of_its_spin_eV": 0.12, "distance_to_the_valence_top_of_the_other_spin_eV": 1.65}, "structure": {"cell": {"a": 9.91, "b": 9.035, "c": 5.649, "beta": 109.71}, "sites": [["Ge", "8f", 0.1961, 0.0879, 0.2373], ["Mo", "4e", 0, 0.4077, 0.25], ["O", "8f", 0.1138, 0.4272, 0.6428], ["O", "8f", 0.1308, 0.0087, 0.4571], ["O", "8f", 0.1357, 0.2683, 0.1957]], "relaxed_in": "r²SCAN+U (U = 2.7 eV on Mo)", "starting_structure": "a calculated one from the Alexandria database"}, "ground_state": {"method": "r²SCAN+U", "program": "dft", "energy_above_hull_meV_per_atom": 109, "magnetic_order": "ferromagnetic"}, "notes_on_the_results": {"notes": ["HSE06 puts the conduction bottom near k = (0, 0.72, 0), so the electrons' masses may differ from these.", "HSE06 puts the valence top near k = (0, 0.72, 0), so the holes' masses may differ from these.", "The remaining notes are on the crystal's structure and ground state.", "A U works against bonds between atoms of Mo or W, and favours moments in their place: in our tests with r²SCAN, it removed the pairs of MoO₂'s measured structure, and took the real La₂Mo₂O₇ from 9 to 67 meV per atom above the hull. Here such atoms have moments and lie near enough to bond, so those moments, the structure and any gap may be false, and the crystal may seem more stable than it is."], "on_the_method": {"known_error": "We have no test on magnets or on bands as narrow as its electrons' and holes', whose masses depend strongly on the functional and the U, and whose real carriers often hop as small polarons."}}, "run_times": {"this_property": ["r²SCAN+U single point with band energies, 6 runs (18 atoms, 192 k-points, spin-polarised): from 19 s (bands at 2 k-points) to 43 s (bands at 320 k-points) on 16 vCPUs (AMD EPYC), summing to 3.0 min.", "BoltzTraP2, band interpolation and Boltzmann transport (18 atoms, 6 bands, 404 irreducible k-points): 7 s on 4 vCPUs (AMD EPYC).", "Together these used 48 vCPU-minutes."]}}